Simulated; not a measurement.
{"formula": "CuC8H16S4Br", "space_group": "I4", "property": "band gap under pressure", "method": {"name": "r²SCAN+rVV10, from cells of slightly less and more volume with the shape and atoms relaxed, at 0 K", "program": "dft", "known_error": "In our tests of r²SCAN on nine mostly stiff crystals without moments, the gap's dE/d ln V was on average 1.0 eV from the measured one and its dE/dP 7 meV per GPa, though a soft crystal's error per GPa can be many times that."}, "notes": ["Its molecules, chains or layers are only weakly bound to one another, so the modulus, and any slope per GPa, is rough.", "The remaining notes are on the crystal's structure and ground state.", "r²SCAN binds monovalent Cu in halides too weakly against divalent Cu and the metal, by 0.3 to 0.5 eV for each Cu atom in our tests against measurement. So it makes the real CuCl, CuBr and CuI unstable, and halides with less Cu too stable.", "r²SCAN+rVV10 puts Cu's and Ag's filled d levels too high, so such a compound's gap is typically 0.6 to 1.1 eV too narrow, and can close."], "caution": "Some of these results are doubtful; see the notes after them.", "values": {"gap_slope_with_pressure_meV_per_GPa": 11.8, "gap_slope_with_log_volume_eV": -0.19, "least_direct_gap_slope_with_log_volume_eV": -0.35, "hydrostatic_bulk_modulus_GPa": 16.3}, "structure": {"cell": {"a": 8.629, "c": 8.153}, "sites": [["Cu", "2a", 0, 0, 0.0127], ["C", "8c", 0.118, 0.3185, 0.2223], ["C", "8c", 0.1832, 0.7865, 0.285], ["H", "8c", 0.0864, 0.3935, 0.3248], ["H", "8c", 0.1165, 0.8493, 0.3779], ["H", "8c", 0.1112, 0.6855, 0.6369], ["H", "8c", 0.1793, 0.2708, 0.8377], ["S", "8c", 0.057, 0.7363, 0.1151], ["Br", "2a", 0, 0, 0.7102]], "relaxed_in": "r²SCAN+rVV10", "starting_structure": "a measured one from the Crystallography Open Database"}, "ground_state": {"method": "r²SCAN+rVV10", "program": "dft", "energy_above_hull_meV_per_atom": 66, "band_gap_eV": 2.58, "magnetic_order": "none"}, "notes_on_the_results": {"notes": ["With 2% less and more volume (steps of 0.02 in ln V), and the shape and atoms relaxed, the pressure changes by +0.35 and −0.30 GPa, which is a bulk modulus of 16.3 GPa. Each 1% of volume changes a by 0.33% and c by 0.35%.", "The r²SCAN+rVV10 gap changes by +4 meV when squeezed and by −4 meV when stretched, so dE/d ln V is −0.19 eV and dE/dP is 11.8 meV per GPa.", "The least direct gap changes by +7 meV when squeezed and by −7 meV when stretched, so its dE/d ln V is −0.35 eV and its dE/dP is 21.4 meV per GPa.", "Its elastic constants didn't settle whether the structure is mechanically stable, and these results are for it with its symmetry kept.", "A slope of under 1 eV in the volume is within the method's error, so even its sign is unsure."]}, "run_times": {"this_property": ["r²SCAN+rVV10 relaxation in a fixed cell, 5 runs (30 atoms, 5×5×5 k-mesh): from 7 s (1 step) to 24 s (7 steps) on 16 vCPUs, summing to 69 s.", "r²SCAN+rVV10 single point with band energies, 3 runs (30 atoms, bands at 18 k-points): from 5 s (3×3×3 k-mesh) to 11 s (32 k-points) on 16 vCPUs, summing to 22 s.", "Together these used 24 vCPU-minutes."]}}